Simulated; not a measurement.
{"formula": "ZrO2", "space_group": "P2_1/c", "property": "a dopant's or impurity's charge states, levels and formation energy", "of": {"defect": "As on O's site", "site": ["O", "4e", 0.4311, 0.167, 0.6554]}, "series": ["Guests on O's site in ZrO2 (P2_1/c)", "As on O's site in different crystals"], "results": {"r²SCAN": {"method": {"name": "r²SCAN supercell at one k-point, searched from several starting structures in PBEsol, corrected for its size, and set against HSE06's band edges, with the energies of the states that are stable or nearly so from a larger supercell of 144 atoms", "program": "VASP 6.6.1 for the supercells and the alignment of the band edges, and our DFT code for the host's permittivities, gap in HSE06 and competing phases, with our own scripts for the search, the relaxations and the size correction", "known_error": "As it's run here, 23 levels of single acceptors were 0.20 eV from measured ones on average, or 48% of their mean depth, and mostly too deep. It gave no value for 1 more, which may be the harder ones. The tests of the method as it's run here weren't blind: the calculation, and our rules for which values count, were refined after results on those cases had been seen, though nothing was fitted to them. With earlier builds and no larger supercell, a blind test missed our pass mark on 15 acceptors, whose depths were 0.20 eV from measured ones on average (75% of the mean depth), and mostly too large. Formation energies were checked only for 8 interstitial 3d metals in Si, and were 0.43 eV (16%) from measured ones on average, and mostly too low.", "formation_energies": "They are VASP's, all lowered by 0.18 eV, which is our DFT code's difference from it on single points at a charge of +3, each with its own elements. That is because VASP's PAW files here are lighter. At a charge of +7 the shifted energy still lies about 0.21 eV above our DFT code's."}, "values": {"host_band_gap_in_HSE06_eV": 5.21, "stable_charges": [7, 5, 3, 1, -1], "further_charges_may_be_stable": true, "transition_levels": [{"charges": "+7/+5", "above_valence_band_eV": 1.04, "below_conduction_band_eV": 4.17}, {"charges": "+5/+3", "above_valence_band_eV": 2.1, "below_conduction_band_eV": 3.11}, {"charges": "+3/+1", "above_valence_band_eV": 2.68, "below_conduction_band_eV": 2.53}, {"charges": "+1/-1", "above_valence_band_eV": 3.42, "below_conduction_band_eV": 1.79}], "formation_energy_with_fermi_level_at_valence_band_top_eV": {"+7": -10.57, "+6": -8.93, "+5": -8.49, "+4": -5.83, "+3": -4.3, "+2": -1.52, "+1": 1.06, "0": 4.55, "-1": 7.89}, "formation_energy_with_fermi_level_in_mid_gap_eV": 3.51, "growth_for_these_energies": {"favours_the_defect": "most", "chemical_potentials_from_elements_at_0_K_eV": {"As": -0.21, "O": -4.39}, "in_equilibrium_with": ["solid ZrAs₂ from the Materials Project"]}}, "bader_charges": {"method": "Bader's partition of r²SCAN's density in our DFT code, on VASP's structures and spins, in units of e. They are usually much smaller than formal charges.", "by_the_cell's_charge": {"+7": {"guest": 2.75, "atom_that_it_replaces": -1.32, "nearest_neighbours": [{"element": "O", "count": 5, "mean_charge": -1.27, "in_the_perfect_crystal": -1.33}]}, "+5": {"guest": 1.7, "atom_that_it_replaces": -1.32, "nearest_neighbours": [{"element": "O", "count": 4, "mean_charge": -1.29, "in_the_perfect_crystal": -1.33}]}, "+3": {"guest": 0.63, "atom_that_it_replaces": -1.32, "nearest_neighbours": [{"element": "O", "count": 2, "mean_charge": -1.28, "in_the_perfect_crystal": -1.34}]}, "+1": {"guest": -0.33, "atom_that_it_replaces": -1.32, "nearest_neighbours": [{"element": "O", "count": 1, "mean_charge": -1.26, "in_the_perfect_crystal": -1.32}]}, "−1": {"guest": -1.26, "atom_that_it_replaces": -1.32, "nearest_neighbours": [{"element": "Zr", "count": 4, "mean_charge": 2.52, "in_the_perfect_crystal": 2.69}, {"element": "O", "count": 7, "mean_charge": -1.35, "in_the_perfect_crystal": -1.35}]}}}, "second_code": {"method": "Our DFT code repeated the stable states in r²SCAN as single points on VASP's structures and spins, with its own PAW files and its own energies of the elements. It then searched each for a lower electronic state, with the spin free and the atoms held. The structures, the band edges, any change in a larger supercell and any hydrogen-like estimate are taken from the first calculation, so those aren't checked.", "levels_above_valence_band": {"(+7/+5)": {"VASP_eV": 1.04, "dft_eV": 1.11, "difference_as_percent_of_the_gap": 1.3}, "(+5/+3)": {"VASP_eV": 2.1, "dft_eV": 2.13, "difference_as_percent_of_the_gap": 0.6}, "(+3/+1)": {"VASP_eV": 2.68, "dft_eV": 2.71, "difference_as_percent_of_the_gap": 0.6}, "(+1/−1)": {"VASP_eV": 3.42, "dft_eV": 3.42, "difference_as_percent_of_the_gap": 0.1}}, "formation_energy_from_the_elements_in_mid_gap": {"VASP_eV": 7.88, "dft_eV": 7.69, "difference_as_percent": -2.3}, "search_by_charge": {"+7": "It found no state more than 0.05 eV lower.", "+5": "It found no state more than 0.05 eV lower.", "+3": "It found no state more than 0.05 eV lower.", "+1": "It found no state more than 0.05 eV lower.", "−1": "It found no state more than 0.05 eV lower."}}, "g0w0": {"method": "Our DFT code ran G₀W₀ from r²SCAN, without spin–orbit coupling, on the host's own cell, with a k-mesh of 3×3×3, and on the defect's closed shells, with the supercell's 72 sites and one k-point. A closed shell's quasiparticle gives the level with the atoms held, and our own code corrects that for the cell's size, taking its charge as a point. VASP's energy of the relaxation that follows is added where an electron leaves, and subtracted where one arrives. A level that takes several electrons at once is the mean of its steps. These levels weren't converged in the cell's size or checked against measurements, and a d or f level can depend strongly on the functional from which G₀W₀ starts.", "host's_gap_eV": 5.5, "levels": {"(+5/+3)": {"r²SCAN's_level_as_percent_of_HSE06's_gap": 40, "G₀W₀'s_level_above_its_valence_band_eV": 2.12, "as_percent_of_its_gap": 39, "steps": [{"from_charge": 5, "to_charge": 4, "G₀W₀'s_level_with_the_atoms_held_eV": 4.01, "r²SCAN's_relaxation_energy_eV": 1.22}, {"from_charge": 3, "to_charge": 4, "G₀W₀'s_level_with_the_atoms_held_eV": 0.65, "r²SCAN's_relaxation_energy_eV": 0.87, "change_in_a_larger_supercell_eV": -0.07}]}, "(+3/+1)": {"r²SCAN's_level_as_percent_of_HSE06's_gap": 51, "G₀W₀'s_level_above_its_valence_band_eV": 2.75, "as_percent_of_its_gap": 50, "steps": [{"from_charge": 3, "to_charge": 2, "G₀W₀'s_level_with_the_atoms_held_eV": 4.34, "r²SCAN's_relaxation_energy_eV": 1.38, "change_in_a_larger_supercell_eV": -0.05}, {"from_charge": 1, "to_charge": 2, "G₀W₀'s_level_with_the_atoms_held_eV": 1.62, "r²SCAN's_relaxation_energy_eV": 0.94, "change_in_a_larger_supercell_eV": 0.02}]}, "(+1/−1)": {"r²SCAN's_level_as_percent_of_HSE06's_gap": 66, "G₀W₀'s_level_above_its_valence_band_eV": 3.53, "as_percent_of_its_gap": 64, "steps": [{"from_charge": 1, "to_charge": 0, "G₀W₀'s_level_with_the_atoms_held_eV": 5.08, "r²SCAN's_relaxation_energy_eV": 1.38, "change_in_a_larger_supercell_eV": -0.04}, {"from_charge": -1, "to_charge": 0, "G₀W₀'s_level_with_the_atoms_held_eV": 2.44, "r²SCAN's_relaxation_energy_eV": 0.95, "change_in_a_larger_supercell_eV": 0.01}]}}}}, "HSE06": {"method": {"name": "HSE06 supercell at one k-point, with the atoms relaxed from where r²SCAN left them after a search in PBEsol, and corrected for its size, with r²SCAN's changes of energy in a larger supercell of 144 atoms", "program": "Our DFT code, after the semilocal runs in VASP 6.6.1, with our own scripts for the search, the relaxations and the size correction", "known_error": "As it's run here, 22 levels of single acceptors were 0.12 eV from measured ones on average, or 29% of their mean depth. It gave no value for 2 more, which may be the harder ones. The tests of the method as it's run here weren't blind: the calculation, and our rules for which values count, were refined after results on those cases had been seen, though nothing was fitted to them."}, "values": {"host_band_gap_eV": 5.29, "stable_charges": [7, 5, 3, 1, -1], "transition_levels": [{"charges": "+7/+5", "above_valence_band_eV": 1.2, "below_conduction_band_eV": 4.08}, {"charges": "+5/+3", "above_valence_band_eV": 2.24, "below_conduction_band_eV": 3.05}, {"charges": "+3/+1", "above_valence_band_eV": 2.81, "below_conduction_band_eV": 2.48}, {"charges": "+1/-1", "above_valence_band_eV": 3.56, "below_conduction_band_eV": 1.73}]}}, "DD-RSH-CAM": {"method": {"name": "DD-RSH-CAM supercell at one k-point, with the atoms relaxed from where r²SCAN left them after a search in PBEsol, and corrected for its size, with r²SCAN's changes of energy in a larger supercell of 144 atoms", "program": "Our DFT code, after the semilocal runs in VASP 6.6.1, with our own scripts for the search, the relaxations and the size correction", "known_error": "As it's run here, 20 levels of single acceptors were 0.53 eV from measured ones on average, or 122% of their mean depth, and mostly too deep. We count that as a miss. It gave no value for 4 more, which may be the harder ones. The tests of the method as it's run here weren't blind: the calculation, and our rules for which values count, were refined after results on those cases had been seen, though nothing was fitted to them."}, "values": {"host_band_gap_eV": 6.33, "stable_charges": [7, 5, 3, 1, -1], "transition_levels": [{"charges": "+7/+5", "above_valence_band_eV": 1.99, "below_conduction_band_eV": 4.33}, {"charges": "+5/+3", "above_valence_band_eV": 2.95, "below_conduction_band_eV": 3.38}, {"charges": "+3/+1", "above_valence_band_eV": 3.52, "below_conduction_band_eV": 2.8}, {"charges": "+1/-1", "above_valence_band_eV": 4.26, "below_conduction_band_eV": 2.07}]}}}, "formation_energy_from_the_elements_in_mid_gap": {"about": "The guest comes from its element at 0 K, and any atom that it replaces returns to its own, so no compound limits their chemical potentials. The Fermi level is in the middle of HSE06's gap, and each method has its own lowest charge there. The elements have r²SCAN's structures and magnetic orders in each method, but for weak moments and moves worth under 0.05 eV, and any change that r²SCAN found in a larger supercell is added in each. Unless it's noted otherwise, the r²SCAN and rev-vdW-DF2 values are VASP's, shifted by our DFT code's difference from it on single points in r²SCAN. The HSE06 value comes from the same code and supercells as its levels, with no dispersion forces. The rev-vdW-DF2 value comes from single points in VASP on r²SCAN's structures and spins, at each charge within 0.5 eV of the lowest in r²SCAN. HSE06's and rev-vdW-DF2's formation energies haven't been checked against measurements. The charge in mid-gap is +3 in r²SCAN, +3 in HSE06, +1 in rev-vdW-DF2.", "r²SCAN": {"program": "VASP, shifted towards our DFT code", "charge": 3, "energy_eV": 7.69}, "HSE06": {"program": "our DFT code", "charge": 3, "energy_eV": 7.35, "by_charge_with_fermi_level_at_valence_band_top_eV": {"+7": -7.46, "+5": -5.06, "+3": -0.58, "+1": 5.03, "−1": 12.14}}, "rev-vdW-DF2": {"program": "VASP, shifted towards our DFT code", "charge": 1, "energy_eV": 7.56}, "agreement": {"on_the_sign": "they agree", "spread_eV": 0.34, "spread_as_percent_of_the_mean_size": 5}}, "explaining_quantities": {"about": "These are for the first supercell, and the charges that came out stable, except those whose energy is only an estimate. Each functional relaxes from the last one's structure, and stops once it's predicted to gain under 8 meV more (16 in r²SCAN, after its first step), so distances may be a few hundredths of an Å off its own minimum, or still the last one's. One k-point can split bonds that should be equal, by as much as 6% for a soft centre in a narrow gap, and so a splitting of that size doesn't show a real distortion. A guest's move off its site may be false too. Orbitals are Kohn–Sham ones at the supercell's one k-point, which misses the band edges, and count from that functional's own valence-band top with no correction for the cell's charge, so they aren't transition levels. The nearest atoms needn't all be bonded.", "host_band_edges_on_r²SCAN's_structure_with_the_mean_potentials_aligned": {"r²SCAN": {"valence_band_top_eV": 0.0, "conduction_band_bottom_eV": 4.15}, "HSE06": {"valence_band_top_eV": -0.7, "conduction_band_bottom_eV": 4.51}}, "host_static_permittivity_in_r²SCAN_principal_values": [16.5, 21.0, 22.8], "r²SCAN": {"moments_and_shares": "within VASP's atomic spheres", "nearest_atoms_of_the_replaced_atom_Å": {"Zr": [2.05, 2.07, 2.16], "O": [2.55]}, "by_charge": {"+7": {"nearest_atoms_Å": {"O": [1.77, 1.77, 1.79, 1.79, 1.8]}, "guest_off_its_site_Å": 1.85, "largest_move_of_a_host_atom_Å": 2.5, "the_cell's_moment_μB": 0, "highest_filled_orbital": {"eV": -0.15, "percent_on_the_guest": 0}, "lowest_empty_orbital": {"eV": 3.22, "percent_on_the_guest": 27}}, "+5": {"nearest_atoms_Å": {"O": [1.8, 1.85, 1.88, 2.02]}, "guest_off_its_site_Å": 1.79, "largest_move_of_a_host_atom_Å": 0.65, "the_cell's_moment_μB": 0, "highest_filled_orbital": {"eV": -0.05}, "lowest_empty_orbital": {"eV": 3.61}}, "+3": {"nearest_atoms_Å": {"O": [1.83, 1.89, 2.6], "Zr": [2.64]}, "guest_off_its_site_Å": 1.33, "largest_move_of_a_host_atom_Å": 0.48, "the_cell's_moment_μB": 0, "highest_filled_orbital": {"eV": 1.12, "percent_on_the_guest": 35}, "lowest_empty_orbital": {"eV": 3.53, "percent_on_the_guest": 26}}, "+1": {"nearest_atoms_Å": {"O": [1.99, 2.45], "Zr": [2.51, 2.6]}, "guest_off_its_site_Å": 1.37, "largest_move_of_a_host_atom_Å": 0.33, "the_cell's_moment_μB": 0, "highest_filled_orbital": {"eV": 1.64, "percent_on_the_guest": 37}, "lowest_empty_orbital": {"eV": 3.95, "percent_on_the_guest": 15}}, "-1": {"nearest_atoms_Å": {"Zr": [2.46, 2.47, 2.68, 2.82, 3.04], "O": [2.76, 2.81, 2.83, 2.84, 2.85, 2.94, 2.97]}, "guest_off_its_site_Å": 0.99, "largest_move_of_a_host_atom_Å": 0.55, "the_cell's_moment_μB": 0, "highest_filled_orbital": {"eV": 2.04, "percent_on_the_guest": 39}, "lowest_empty_orbital": {"eV": 4.26, "percent_on_the_guest": 0}}}}, "HSE06": {"moments_and_shares": "Hirshfeld's and Voronoi's, in our DFT code", "nearest_atoms_of_the_replaced_atom_Å": {"Zr": [2.06, 2.06, 2.15], "O": [2.54]}, "by_charge": {"+7": {"nearest_atoms_Å": {"O": [1.74, 1.75, 1.77, 1.78, 1.78]}, "guest_off_its_site_Å": 1.83, "largest_move_of_a_host_atom_Å": 2.49, "the_cell's_moment_μB": 0, "highest_filled_orbital": {"eV": -0.15, "percent_on_the_guest": 0}, "lowest_empty_orbital": {"eV": 4.61, "percent_on_the_guest": 21}}, "+5": {"nearest_atoms_Å": {"O": [1.77, 1.82, 1.88, 2.03]}, "guest_off_its_site_Å": 1.78, "largest_move_of_a_host_atom_Å": 0.7, "the_cell's_moment_μB": 0, "highest_filled_orbital": {"eV": 0.15, "percent_on_the_guest": 23}, "lowest_empty_orbital": {"eV": 4.73, "percent_on_the_guest": 18}}, "+3": {"nearest_atoms_Å": {"O": [1.8, 1.86, 2.59], "Zr": [2.66]}, "guest_off_its_site_Å": 1.36, "largest_move_of_a_host_atom_Å": 0.5, "the_cell's_moment_μB": 0, "highest_filled_orbital": {"eV": 1.46, "percent_on_the_guest": 39}, "lowest_empty_orbital": {"eV": 4.74, "percent_on_the_guest": 28}}, "+1": {"nearest_atoms_Å": {"O": [1.97, 2.45], "Zr": [2.53, 2.59]}, "guest_off_its_site_Å": 1.4, "largest_move_of_a_host_atom_Å": 0.34, "the_cell's_moment_μB": 0, "highest_filled_orbital": {"eV": 2.03, "percent_on_the_guest": 42}, "lowest_empty_orbital": {"eV": 5.12}}, "-1": {"nearest_atoms_Å": {"Zr": [2.48, 2.49, 2.68, 2.81, 3.03], "O": [2.74, 2.81, 2.82, 2.83, 2.83, 2.93, 2.96]}, "guest_off_its_site_Å": 1.01, "largest_move_of_a_host_atom_Å": 0.54, "the_cell's_moment_μB": 0, "highest_filled_orbital": {"eV": 2.5, "percent_on_the_guest": 46}, "lowest_empty_orbital": {"eV": 5.36, "percent_on_the_guest": 2}}}}, "DD-RSH-CAM": {"moments_and_shares": "Hirshfeld's and Voronoi's, in our DFT code", "nearest_atoms_of_the_replaced_atom_Å": {"Zr": [2.05, 2.07, 2.14], "O": [2.53, 2.56]}, "by_charge": {"+7": {"nearest_atoms_Å": {"O": [1.73, 1.74, 1.76, 1.76, 1.77]}, "guest_off_its_site_Å": 1.78, "largest_move_of_a_host_atom_Å": 2.49, "the_cell's_moment_μB": 0, "highest_filled_orbital": {"eV": -0.14, "percent_on_the_guest": 0}, "lowest_empty_orbital": {"eV": 5.7, "percent_on_the_guest": 18}}, "+5": {"nearest_atoms_Å": {"O": [1.75, 1.79, 1.85, 2.06], "Zr": [2.64]}, "guest_off_its_site_Å": 1.74, "largest_move_of_a_host_atom_Å": 0.76, "the_cell's_moment_μB": 0, "highest_filled_orbital": {"eV": 0.35, "percent_on_the_guest": 25}, "lowest_empty_orbital": {"eV": 5.7, "percent_on_the_guest": 18}}, "+3": {"nearest_atoms_Å": {"O": [1.78, 1.83, 2.59, 2.72], "Zr": [2.66]}, "guest_off_its_site_Å": 1.43, "largest_move_of_a_host_atom_Å": 0.52, "the_cell's_moment_μB": 0, "highest_filled_orbital": {"eV": 1.8, "percent_on_the_guest": 41}, "lowest_empty_orbital": {"eV": 5.81, "percent_on_the_guest": 27}}, "+1": {"nearest_atoms_Å": {"O": [1.92, 2.48], "Zr": [2.55, 2.59, 2.6]}, "guest_off_its_site_Å": 1.44, "largest_move_of_a_host_atom_Å": 0.34, "the_cell's_moment_μB": 0, "highest_filled_orbital": {"eV": 2.38, "percent_on_the_guest": 44}, "lowest_empty_orbital": {"eV": 6.19, "percent_on_the_guest": 14}}, "-1": {"nearest_atoms_Å": {"Zr": [2.48, 2.5, 2.68, 2.83, 3.05], "O": [2.73, 2.81, 2.82, 2.83, 2.87, 2.93, 2.94]}, "guest_off_its_site_Å": 1.03, "largest_move_of_a_host_atom_Å": 0.54, "the_cell's_moment_μB": 0, "highest_filled_orbital": {"eV": 2.89, "percent_on_the_guest": 47}, "lowest_empty_orbital": {"eV": 6.39, "percent_on_the_guest": 2}}}}}, "structure": {"host": {"relaxed_in": "r²SCAN", "relaxed_by": "our DFT code", "cell": {"a": 5.153, "b": 5.225, "c": 5.33, "beta": 99.41}, "sites": [["Zr", "4e", 0.2239, 0.0421, 0.2903], ["O", "4e", 0.0504, 0.7427, 0.5221], ["O", "4e", 0.4311, 0.167, 0.6554]], "starting_structure": "a measured one from the Crystallography Open Database"}, "defect_in_r²SCAN": {"supercell_vectors_Å": [[6.014, -5.225, -5.27], [6.014, 5.225, -5.27], [3.43, 0.0, 10.51]], "the_16_nearest_atoms_from_the_guest_by_charge_Å": {"+7": [["O", -0.2, 0.87, 1.52], ["O", 1.62, -0.71, -0.01], ["O", -0.78, -1.45, 0.69], ["O", -0.37, -0.65, -1.63], ["O", 0.15, 1.63, -0.76], ["Zr", 1.79, 0.64, -1.86], ["Zr", -2.3, 0.11, 1.65], ["O", 2.59, 1.62, -0.01], ["O", -2.66, 1.51, 0.12], ["Zr", -1.87, -2.13, -1.2], ["Zr", 1.06, -2.57, 1.34], ["Zr", 1.06, 2.78, 1.1], ["O", 1.58, -1.05, 2.61], ["O", -3.19, -0.98, -0.09], ["Zr", 3.2, 0.15, 1.57], ["O", 0.61, 1.22, -3.39]], "+5": [["O", 0.31, 1.61, -0.73], ["O", 1.7, -0.71, 0.01], ["O", -0.12, -0.63, -1.77], ["O", 0.01, 1.09, 1.71], ["Zr", -2.07, 0.1, 1.67], ["Zr", 1.89, 0.54, -1.84], ["O", -2.44, 1.49, 0.11], ["O", -2.75, -1.09, -0.07], ["Zr", -1.45, -2.33, -1.28], ["Zr", 1.26, 2.72, 1.09], ["O", 2.78, 1.58, -0.03], ["Zr", 1.32, -2.69, 1.17], ["O", 0.31, -3.14, -0.68], ["O", 1.83, -1.15, 2.51], ["O", -0.91, -0.79, 3.12], ["Zr", -1.42, 3.06, -1.15]], "+3": [["O", 1.02, -1.5, 0.21], ["O", -1.07, -1.0, -1.2], ["O", -1.94, -1.24, 1.22], ["Zr", 2.57, -0.13, -0.58], ["O", -1.57, 1.5, -1.61], ["O", -0.05, 2.0, 1.92], ["Zr", -1.18, 0.32, 2.55], ["Zr", -0.83, 2.73, 0.03], ["Zr", -0.25, 0.31, -2.85], ["O", 1.53, -0.68, -2.39], ["O", 0.61, -0.73, 2.78], ["Zr", -0.8, -2.84, 0.0], ["O", -2.4, 1.43, 0.96], ["Zr", -3.04, -0.09, -0.41], ["O", 2.83, 1.34, 0.89], ["O", 1.05, 3.47, 0.12]], "+1": [["O", -0.26, 1.47, 1.32], ["O", 0.87, -2.25, -0.41], ["Zr", 2.25, -0.57, -0.96], ["Zr", -1.18, 2.25, -0.53], ["Zr", -1.5, -0.2, 2.11], ["O", 0.24, -1.34, 2.46], ["O", -2.22, -1.68, 0.71], ["O", 2.71, 0.97, 0.44], ["O", -2.72, 1.01, 0.51], ["O", -1.61, -1.63, -1.92], ["O", 0.74, 3.06, -0.35], ["O", -2.05, 1.07, -2.16], ["O", 1.19, -1.05, -2.8], ["Zr", -0.61, -0.14, -3.22], ["Zr", -0.98, -3.17, -0.54], ["Zr", 1.54, 2.53, 1.64]], "-1": [["Zr", 2.35, -0.59, -0.42], ["Zr", -0.96, 2.28, 0.07], ["Zr", -0.38, -0.13, -2.65], ["O", 1.29, -2.44, 0.13], ["O", -1.55, -1.77, -1.54], ["Zr", -1.18, -0.07, 2.55], ["O", -1.98, 1.1, -1.69], ["O", -2.0, -1.6, 1.24], ["O", -0.26, 1.76, 2.23], ["O", -2.55, 1.05, 1.03], ["O", 1.43, -1.08, -2.37], ["Zr", -2.97, -0.5, -0.43], ["O", 2.81, 0.95, 0.99], ["O", 0.56, -1.16, 2.85], ["Zr", -0.71, -3.06, -0.02], ["O", 0.91, 3.11, 0.25]]}}}, "notes": {"on all the methods": ["Charges from +7 to −1 were calculated, in a supercell of 72 atoms whose images lie 9.6 Å apart. There, at one mean-value k-point, away from Γ, VASP relaxed 253 defect structures with PBEsol, and then, with r²SCAN, the best at each charge that the defect held. A relaxation stops, often at its first step in the second functional, once it is predicted to gain under 4 meV more in the first or 8 meV in the second (16 after its first step), and that gain is counted. One that runs out of steps may have up to 50 meV left. The size correction (after Kumagai and Oba) uses a static permittivity of 17 to 23 by axis. Of the structures in PBEsol, 88 began from random distortions on the reported site, at charges of +7, +5, +4, +3, +2, +1, 0 and −1, and eleven of these came to no usable end. Where PBEsol left other forms near the best there, the lowest few were relaxed in r²SCAN too. Last, 15 in PBEsol began from the best structure of a nearby charge. That stage, with its finds carried to nearby charges, lowered the first supercell's own state by 0.37 eV at +5. Since the first supercell's size can decide between close structures, two more of them, at charges of +5 and +1, were relaxed in r²SCAN in a larger one too. No clearly lower state came of that. Each of two sites of O had its own search through the charges. The numbers here are for the site O2, on which the defect costs least in r²SCAN, to within 0.05 eV, at a charge of +1.", "The levels on the other site are only for information, and are from r²SCAN's energies in the first supercell, counted from HSE06's valence-band top. On O1 it costs 0.04 eV less in mid-gap, and has (+7/+5) at 1.56 eV; (+5/+3) at 1.81 eV; (+3/−1) at 3.30 eV.", "Only the nearest neighbours are listed, so longer bonds may be left out.", "An element's sites are numbered in the order in which the structure lists them.", "Every value leaves out spin–orbit coupling, which in r²SCAN hardly changes the host's gap.", "The host was relaxed with its symmetry kept. On a coarser k-mesh that both codes took, VASP's gap with the supercell's PAW files differs from our DFT code's in HSE06 by +0.003 eV (+0.1%), and in DD-RSH-CAM by +0.014 eV (+0.2%).", "DD-RSH-CAM's share of exact exchange comes from the electronic permittivity in r²SCAN, and wasn't made self-consistent. Fitted to the screening in the random-phase approximation on r²SCAN's bands, its inverse range is 1.47 Å⁻¹.", "The search can still miss a lower structure. In 91 settled defects of a random sample, twelve further random starting structures at each charge that they held lowered the least energy at some Fermi level by over 0.1 eV in 11, in r²SCAN's first supercell. The median of those falls was 0.4 eV (17% of the gap), and the largest 1.9 eV. Counting unstable charges too, 27 of 424 states fell by over 0.1 eV. This record's values include no such further random structures.", "At a charge of +5, the stage with random starts replaced the search's earlier state, for a gain of under 0.5 eV. That earlier state may not have gone on to any larger supercell or hybrid, where it could be the lower. ", "To scale any error here, 0.1 eV is 1.9% of this crystal's gap in HSE06. The tests and other runs of ours that the methods' notes cite mostly used earlier builds of the programs."], "on r²SCAN": ["Aligned by the mean electrostatic potential, HSE06's valence-band top lies 0.70 eV below r²SCAN's, and its conduction-band bottom 0.36 eV above r²SCAN's, whose gap is 4.15 eV with the supercell's settings. Unless it is said below, a deep level stays put while those edges move, so its depth changes by that edge's shift.", "With r²SCAN, VASP also relaxed the states that are stable or nearly so in a larger supercell, of 144 atoms whose images lie 12.5 Å apart, and corrected them likewise. That changed their energies by −0.12 eV at +7, −0.12 eV at +6, +0.15 eV at +5, +0.15 eV at +4, +0.08 eV at +3, +0.04 eV at +2, +0.06 eV at +1, +0.02 eV at 0 and +0.03 eV at −1. The results include those changes, while the structures and the relaxation that follows a capture are the first cell's. Any other charge takes the change of the nearest one that was repeated. Counting from the valence-band top, the first cell alone gave (+7/+5) at 0.91 eV; (+5/+3) at 2.13 eV; (+3/+1) at 2.69 eV; (+1/−1) at 3.43 eV. A still larger cell might move (+7/+5) by up to as much again, either way.", "The level (+7/+5) takes more than one electron at once (negative U), and there the charge +6 lies 0.61 eV higher. The level (+5/+3) takes more than one electron at once (negative U), and there the charge +4 lies 0.56 eV higher. The level (+3/+1) takes more than one electron at once (negative U), and there the charge +2 lies 0.10 eV higher. The level (+1/−1) takes more than one electron at once, but there the charge 0 lies 0.07 eV higher, so near that a negative U isn't shown.", "At a charge of −1, it has 4 Zr at 2.46 to 2.82 Å and 7 O at 2.76 to 2.97 Å, where O had 3 Zr at 2.05 to 2.16 Å and 5 O at 2.55 to 2.97 Å, and lies 1.0 Å off the site. At a charge of +1, it has 1 O at 1.99 Å, where O had 3 Zr at 2.05 to 2.16 Å (of which 3 Zr are now 2.51 to 3.28 Å away), and lies 1.4 Å off the site. At a charge of +3, it has 2 O at 1.83 to 1.89 Å, where O had 3 Zr at 2.05 to 2.16 Å (of which 3 Zr are now 2.64 to 2.88 Å away), and lies 1.3 Å off the site. At a charge of +5, it has 4 O at 1.80 to 2.02 Å, where O had 3 Zr at 2.05 to 2.16 Å (of which 3 Zr are now 2.66 to 3.22 Å away), and lies 1.8 Å off the site. At a charge of +7, it has 5 O at 1.77 to 1.80 Å, where O had 3 Zr at 2.05 to 2.16 Å (of which 3 Zr are now 2.83 to 3.09 Å away), and lies 1.8 Å off the site, and one O atom has moved 2.5 Å towards the defect's site.", "Of that relaxation, 0.30 eV is the correction for the cell's size, mostly for the ions' polarisation beyond it. The motion and its forces are only those within the cell. By the forces that set off that motion, the phonons' mean energy is 56 meV, and so the Huang–Rhys factor is 17. That makes the band 0.54 eV wide at half its height in the cold, and 0.61 eV at 300 K. The two states' parabolas cross 1.5 eV up, which is the classical barrier to capture without light. Any error in HSE06's gap passes into these energies. That isn't among the levels above, since the state at a charge of 0 misses being stable by 0.07 eV where it comes nearest. In that state, with one unpaired electron and 45% of the atoms' spin on one As, it has 4 Zr at 2.46 to 2.84 Å and 7 O at 2.62 to 3.00 Å, where O had 3 Zr at 2.05 to 2.16 Å and 4 O at 2.55 to 2.97 Å, and lies 1.0 Å off the site. Stiff modes rule the phonons' mean energy, so the Huang–Rhys factor is a lower bound. The hole is taken from its band's edge, though by this method it first traps itself in this crystal, by 0.38 eV, which would lower the zero-phonon line by as much. In our tests of an earlier version of this method in GaN, emission peaks were 0.15 to 0.9 eV too low, or 4 to 26% of its gap.", "At a charge of +7 the correction for the cell's size is 5.2 eV. It takes the charge as a point, and hasn't been tested here at so high a charge, so what rests on that state is less sure than usual.", "O₂ is taken as no richer than at 1000 K and 1 bar, and all else is at 0 K. With the Fermi level less than 1.70 eV above the valence-band top its energy is below zero, so it would form until it had pushed the Fermi level back.", "The size correction reaches 5.2 eV in the first supercell, so the energy at a charge of +7, +6, +5 and +4 is less sure. HSE06 often makes so wide a gap too narrow, by a few tenths of an eV or, in the widest, by over 2 eV, so levels may lie further from one edge or both than is given, and one just inside the true gap may be missed. The edges' error also passes into the formation energies of charged states, and of those with a shallow or localised carrier.", "The chemical potentials rest on energies at 0 K in r²SCAN, by our DFT code, of the elements, the host and any competing phases, each relaxed within its symmetry and searched for lower magnetic states in small cells. Those phases were picked from lists of known and predicted crystals by earlier calculations and learned potentials' estimates, so one may have been missed. Unmeasured cells that seem to be only the host with a little of the guest weren't counted.", "The formation energy depends only on the difference between the two chemical potentials, and other pairs may give the same."], "on HSE06": ["Our DFT code then relaxed the perfect cell and nine of the defect's structures in HSE06, on the same lattice. The perfect cell's atoms moved by up to 0.01 Å, which gained 0.04 eV, and the defect's structures were given the same moves beforehand. The valence-band top and the gap of 5.29 eV are HSE06's by our DFT code for the crystal's own cell, whose atoms were relaxed likewise, but on a k-mesh and with its symmetry kept. That widened the gap by 0.08 eV.", "At each structure's end our DFT code searched for a lower electronic state, with the net spin free. The atoms were held in that search, so it can miss a state that is lower only once they have moved. For the states that count it found none more than 0.03 eV lower.", "With r²SCAN, VASP also relaxed the states that are stable or nearly so in a larger supercell, of 144 atoms whose images lie 12.5 Å apart, and corrected them likewise. That changed their energies by −0.12 eV at +7, −0.12 eV at +6, +0.15 eV at +5, +0.15 eV at +4, +0.08 eV at +3, +0.04 eV at +2, +0.06 eV at +1, +0.02 eV at 0 and +0.03 eV at −1. HSE06 wasn't run in that cell, and its energies at those charges are given the same changes. A still larger cell might move a level by up to as much again, either way. Any other charge takes the change of the nearest one that was repeated.", "As the Fermi level rises through the gap, the defect's charge goes from +7 to +5, then +3, then +1, then −1. (+7/+5) lies 1.20 eV above the valence-band top and 4.08 eV below the conduction-band bottom. It takes more than one electron at once (negative U), and there the charge +6 lies 0.68 eV higher. (+5/+3) lies 2.24 eV above the valence-band top and 3.05 eV below the conduction-band bottom. It takes more than one electron at once (negative U), and there the charge +4 lies 0.69 eV higher. (+3/+1) lies 2.81 eV above the valence-band top and 2.48 eV below the conduction-band bottom. It takes more than one electron at once (negative U), and there the charge +2 lies 0.20 eV higher. (+1/−1) lies 3.56 eV above the valence-band top and 1.73 eV below the conduction-band bottom. It takes more than one electron at once (negative U), and there the charge 0 lies 0.17 eV higher.", "Counting from the valence-band top, the study from r²SCAN's energies, in HSE06's gap of 5.21 eV on r²SCAN's structure, has (+7/+5) at 1.04 eV; (+5/+3) at 2.10 eV; (+3/+1) at 2.68 eV; (+1/−1) at 3.42 eV.", "At a charge of −1, it has 4 Zr at 2.48 to 2.81 Å and 7 O at 2.74 to 2.96 Å, where O had 3 Zr at 2.05 to 2.15 Å and 5 O at 2.54 to 2.98 Å, and lies 1.0 Å off the site. At a charge of +1, it has 1 O at 1.97 Å, where O had 3 Zr at 2.05 to 2.15 Å (of which 3 Zr are now 2.53 to 3.29 Å away), and lies 1.4 Å off the site. At a charge of +3, it has 2 O at 1.80 to 1.86 Å, where O had 3 Zr at 2.05 to 2.15 Å (of which 3 Zr are now 2.66 to 2.88 Å away), and lies 1.4 Å off the site. At a charge of +5, it has 4 O at 1.77 to 2.03 Å, where O had 3 Zr at 2.05 to 2.15 Å (of which 3 Zr are now 2.65 to 3.23 Å away), and lies 1.8 Å off the site. At a charge of +7, it has 5 O at 1.74 to 1.78 Å, where O had 3 Zr at 2.05 to 2.15 Å (of which 3 Zr are now 2.83 to 3.08 Å away), and lies 1.8 Å off the site, and one O atom has moved 2.5 Å towards the defect's site.", "The defect's own relaxation in HSE06 gained 0.09 eV at +7, 0.08 eV at +6, 0.05 eV at +5, 0.05 eV at +4, 0.04 eV at +3, 0.03 eV at +2, 0.04 eV at +1, 0.03 eV at 0 and 0.04 eV at −1.", "The following capture's numbers are only for information, and aren't settled, since one of its two states isn't counted as stable. At a charge of −1 the defect can capture a hole from the valence-band top, which frees 3.38 eV. The atoms then move, by 2.4 amu^½ Å in mass-weighted distance, and give 0.94 eV to phonons, so the emission peaks at 2.44 eV. Of that relaxation, 0.31 eV is the correction for the cell's size, mostly for the ions' polarisation beyond it. The motion and its forces are only those within the cell. By the forces that set off that motion, the phonons' mean energy is 56 meV, and so the Huang–Rhys factor is 17. That makes the band 0.54 eV wide at half its height in the cold, and 0.61 eV at 300 K. The two states' parabolas cross 1.6 eV up, which is the classical barrier to capture without light. Any error in HSE06's gap passes into these energies. This capture is at the level (0/−1), 3.38 eV above the valence-band top and 1.91 eV below the conduction-band bottom. That isn't among the levels above, since the state at a charge of 0 misses being stable by 0.17 eV where it comes nearest. In that state, with one unpaired electron and 49% of the atoms' spin on one As, it has 4 Zr at 2.49 to 2.85 Å and 8 O at 2.62 to 3.03 Å, where O had 3 Zr at 2.05 to 2.15 Å and 5 O at 2.54 to 2.98 Å, and lies 1.1 Å off the site.", "At a charge of +7 the correction for the cell's size is 3.8 eV. It takes the charge as a point, and hasn't been tested here at so high a charge, so what rests on that state is less sure than usual.", "HSE06 often makes so wide a gap too narrow, by a few tenths of an eV or, in the widest, by over 2 eV, so levels may lie further from one edge or both than is given, and one just inside the true gap may be missed."], "on DD-RSH-CAM": ["Our DFT code then relaxed the perfect cell and nine of the defect's structures in DD-RSH-CAM, on the same lattice. The perfect cell's atoms moved by up to 0.06 Å, which gained 0.17 eV, and the defect's structures were given the same moves beforehand. The valence-band top and the gap of 6.33 eV are DD-RSH-CAM's by our DFT code for the crystal's own cell, whose atoms were relaxed likewise, but on a k-mesh and with its symmetry kept. That widened the gap by 0.17 eV. DD-RSH-CAM's share of exact exchange falls from 100% at short range to 21% at long range, which is the inverse of the crystal's electronic permittivity, and is half way between at 0.3 Å. Where a band edge is made of d levels whose shell isn't full, DD-RSH-CAM's gap can be far too wide: by 1 to 3 eV in the monoxides from MnO to NiO (Liu et al., 2020, J. Phys.: Condens. Matter 32, 015502). In our tests it is 0.7 eV too wide in TiO₂, whose shell is empty, and in LiCoO₂, whose cobalt has no moment, it is 6.5 eV where HSE06 gives 4.2.", "At each structure's end our DFT code searched for a lower electronic state, with the net spin free. The atoms were held in that search, so it can miss a state that is lower only once they have moved. For the states that count it found none more than 0.03 eV lower.", "With r²SCAN, VASP also relaxed the states that are stable or nearly so in a larger supercell, of 144 atoms whose images lie 12.5 Å apart, and corrected them likewise. That changed their energies by −0.12 eV at +7, −0.12 eV at +6, +0.15 eV at +5, +0.15 eV at +4, +0.08 eV at +3, +0.04 eV at +2, +0.06 eV at +1, +0.02 eV at 0 and +0.03 eV at −1. DD-RSH-CAM wasn't run in that cell, and its energies at those charges are given the same changes. A still larger cell might move a level by up to as much again, either way. Any other charge takes the change of the nearest one that was repeated.", "As the Fermi level rises through the gap, the defect's charge goes from +7 to +5, then +3, then +1, then −1. (+7/+5) lies 1.99 eV above the valence-band top and 4.33 eV below the conduction-band bottom. It takes more than one electron at once (negative U), and there the charge +6 lies 0.70 eV higher. (+5/+3) lies 2.95 eV above the valence-band top and 3.38 eV below the conduction-band bottom. It takes more than one electron at once (negative U), and there the charge +4 lies 0.73 eV higher. (+3/+1) lies 3.52 eV above the valence-band top and 2.80 eV below the conduction-band bottom. It takes more than one electron at once (negative U), and there the charge +2 lies 0.25 eV higher. (+1/−1) lies 4.26 eV above the valence-band top and 2.07 eV below the conduction-band bottom. It takes more than one electron at once (negative U), and there the charge 0 lies 0.21 eV higher.", "Counting from the valence-band top, the study from r²SCAN's energies, in HSE06's gap of 5.2 eV, has (+7/+5) at 1.04 eV; (+5/+3) at 2.10 eV; (+3/+1) at 2.68 eV; (+1/−1) at 3.42 eV. That puts (+7/+5) 4.17 eV, (+5/+3) 3.11 eV, (+3/+1) 2.53 eV and (+1/−1) 1.79 eV below HSE06's conduction-band bottom.", "At a charge of −1, it has 4 Zr at 2.48 to 2.83 Å and 7 O at 2.73 to 2.94 Å, where O had 3 Zr at 2.05 to 2.14 Å and 5 O at 2.53 to 3.01 Å, and lies 1.0 Å off the site. At a charge of +1, it has 1 O at 1.92 Å, where O had 3 Zr at 2.05 to 2.14 Å (of which 3 Zr are now 2.55 to 3.31 Å away), and lies 1.4 Å off the site. At a charge of +3, it has 2 O at 1.78 to 1.83 Å, where O had 3 Zr at 2.05 to 2.14 Å (of which 3 Zr are now 2.66 to 2.88 Å away), and lies 1.4 Å off the site. At a charge of +5, it has 4 O at 1.75 to 2.06 Å, where O had 3 Zr at 2.05 to 2.14 Å (of which 3 Zr are now 2.64 to 3.24 Å away), and lies 1.7 Å off the site, and one O atom has moved 0.8 Å towards the defect's site. At a charge of +7, it has 5 O at 1.73 to 1.77 Å, where O had 3 Zr at 2.05 to 2.14 Å (of which 3 Zr are now 2.82 to 3.09 Å away), and lies 1.8 Å off the site, and one O atom has moved 2.5 Å towards the defect's site.", "The defect's own relaxation in DD-RSH-CAM gained 0.62 eV at +7, 0.43 eV at +6, 0.26 eV at +5, 0.14 eV at +4, 0.16 eV at +3, 0.12 eV at +2, 0.13 eV at +1, 0.10 eV at 0 and 0.11 eV at −1.", "The following capture's numbers are only for information, and aren't settled, since one of its two states isn't counted as stable. At a charge of −1 the defect can capture a hole from the valence-band top, which frees 4.04 eV. The atoms then move, by 2.4 amu^½ Å in mass-weighted distance, and give 0.92 eV to phonons, so the emission peaks at 3.13 eV. Of that relaxation, 0.31 eV is the correction for the cell's size, mostly for the ions' polarisation beyond it. The motion and its forces are only those within the cell. By the forces that set off that motion, the phonons' mean energy is 57 meV, and so the Huang–Rhys factor is 16. That makes the band 0.54 eV wide at half its height in the cold, and 0.60 eV at 300 K. The two states' parabolas cross 2.7 eV up, which is the classical barrier to capture without light. Any error in DD-RSH-CAM's gap passes into these energies. This capture is at the level (0/−1), 4.04 eV above the valence-band top and 2.28 eV below the conduction-band bottom. That isn't among the levels above, since the state at a charge of 0 misses being stable by 0.21 eV where it comes nearest. In that state, with one unpaired electron and 49% of the atoms' spin on one As, it has 4 Zr at 2.49 to 2.86 Å and 8 O at 2.59 to 3.03 Å, where O had 3 Zr at 2.05 to 2.14 Å and 4 O at 2.53 to 2.97 Å, and lies 1.1 Å off the site.", "At a charge of +7 the correction for the cell's size is 3.7 eV. It takes the charge as a point, and hasn't been tested here at so high a charge, so what rests on that state is less sure than usual."]}, "run_times": ["HSE06 single point, with a search for lower states, in our DFT code (72 atoms): 295 s on 8 vCPUs (AMD EPYC).", "HSE06 relaxation, with a search for lower states, in our DFT code, 3 runs (72 atoms): 188 to 1,423 s each on 8 vCPUs (AMD EPYC, Intel Xeon).", "HSE06 band edges of the host in our DFT code (12 atoms): 12 s on 16 vCPUs (AMD EPYC).", "HSE06 relaxation of the host's own cell in our DFT code (12 atoms): 41 s on 8 vCPUs (AMD EPYC).", "HSE06 band edges of the host in our DFT code (12 atoms): 31 s on 8 vCPUs (Intel Xeon).", "HSE06 relaxation, with a search for lower states, in our DFT code, 7 runs (72 atoms): 16 to 23 s each on one H200.", "DD-RSH-CAM single point, with a search for lower states, in our DFT code (72 atoms): 439 s on 8 vCPUs (AMD EPYC).", "DD-RSH-CAM relaxation, with a search for lower states, in our DFT code, 3 runs (72 atoms): 479 to 1,543 s each on 8 vCPUs (AMD EPYC).", "DD-RSH-CAM band edges of the host in our DFT code (12 atoms): 20 s on 16 vCPUs (AMD EPYC).", "DD-RSH-CAM relaxation of the host's own cell in our DFT code (12 atoms): 230 s on 8 vCPUs (Intel Xeon).", "DD-RSH-CAM band edges of the host in our DFT code (12 atoms): 51 s on 8 vCPUs (AMD EPYC).", "DD-RSH-CAM relaxation, with a search for lower states, in our DFT code, 7 runs (72 atoms): 27 to 40 s each on one H200.", "HSE06 single point, with a search for lower states, in our DFT code (72 atoms): 15 s on one H200.", "DD-RSH-CAM single point, with a search for lower states, in our DFT code (72 atoms): 25 s on one H200.", "HSE06 single point of a reference in our DFT code, 2 runs (2 atoms): 10 to 57 s each on 8 vCPUs (AMD EPYC).", "r²SCAN single point, with a search for lower states, in our DFT code, 6 runs (72 atoms): 36 to 66 s each on 8 vCPUs (AMD EPYC, Intel Xeon).", "r²SCAN single point of a reference in our DFT code, 2 runs (2 atoms): 6 to 9 s each on 8 vCPUs (AMD EPYC).", "G₀W₀ of the host in our DFT code (12 atoms): 22 s on 16 vCPUs (AMD EPYC).", "G₀W₀ of a doped supercell in our DFT code, 4 runs (72 atoms): 44 to 47 s each on 16 vCPUs (AMD EPYC)."]}